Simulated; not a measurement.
{"series": "Ru(C2H4)* → Ru* + C2H4*, on the clean faces of conductors", "what_changes": "the face", "about": "These values are gathered from the members' own records, and the series may have further members that aren't given here. A pair of members is compared in the methods that have both. The methods disagree on it if two put it in opposite orders, each by more than any stated margin, and it's otherwise too close to tell if one is within that margin. Signs are counted likewise. A percentage is null where the mean size is within the margin. Agreement between methods doesn't show that they're right.", "quantities": [{"quantity": "the reaction's energy, in eV", "methods_and_checks": ["Plane-wave PAW DFT. rev-vdW-DF2 made the structures and vibrations, from starts that learned potentials proposed, and r²SCAN+rVV10, optB88-vdW and RPBE are single points on those structures. optB88-vdW is close kin to rev-vdW-DF2, so their agreement shows little, and RPBE has no dispersion, so it binds large fragments too weakly. A star marks what is adsorbed. Each fragment is alone in its cell on a clean face, where a film that grows is crowded and rough. Energies are electronic, with no zero-point energy unless they say so. Against 9 binding energies of H, O and small molecules on Ru, Rh and Ir, derived from measurements, the mean absolute error was 0.33 eV (29% of the mean size) in rev-vdW-DF2, 0.49 (43%) in r²SCAN+rVV10, 0.33 (29%) in optB88-vdW and 0.29 (25%) in RPBE. In rev-vdW-DF2, all of them were too strong. RPBE's error is mostly that of NH₃ and two alkanes, which it binds too weakly or not at all. In rev-vdW-DF2, 7 differences between them of over 0.2 eV (0.61 on average) were 25% off, and 100% had the right sign. So rev-vdW-DF2 missed our pass mark (0.2 eV and 25%, with differences under 50% off and 85% right in sign). Trends between faces are barely tested. No measured case had a halogen, a precursor or a large ligand, or was on Mo or a compound. In all 26 whole reactions that were checked against tabulated enthalpies (of metal halides, carbonyls and RuO₄), all four methods put the way from the gaseous precursor to the film too far uphill, by a mean 1.6 to 1.9 eV a molecule (47% to 57% of the mean size). Their spread doesn't show this error, and how it's shared among the steps is unknown."], "members": [{"member": "Ru(0001)", "rev-vdW-DF2": -0.03, "r²SCAN+rVV10": 0.0, "optB88-vdW": -0.02, "RPBE": 0.02}, {"member": "Ru(10-11)", "rev-vdW-DF2": -0.1, "r²SCAN+rVV10": -0.11, "optB88-vdW": -0.01, "RPBE": 0.25}, {"member": "Ru(10-15)", "rev-vdW-DF2": -0.06, "r²SCAN+rVV10": -0.01, "optB88-vdW": -0.1, "RPBE": -0.06}], "agreement": {"margin": 0.05, "all methods but RPBE": {"on_each_member's_sign": {"agree": 0, "disagree": 0, "too_close_to_tell": 3}, "on_each_pair's_order": {"agree": 0, "disagree": 1, "too_close_to_tell": 2}}, "all methods": {"on_each_member's_sign": {"agree": 0, "disagree": 1, "too_close_to_tell": 2}, "on_each_pair's_order": {"agree": 0, "disagree": 2, "too_close_to_tell": 1}}, "r²SCAN+rVV10 against rev-vdW-DF2": {"on_each_member's_sign": {"agree": 1, "disagree": 0, "too_close_to_tell": 2}, "on_each_pair's_order": {"agree": 1, "disagree": 0, "too_close_to_tell": 2}, "mean_difference": 0.0233, "mean_absolute_difference_as_percent_of_the_mean_size": 47.4, "mean_absolute_difference_in_changes_between_members_as_percent_of_their_mean_size": null}, "optB88-vdW against rev-vdW-DF2": {"on_each_member's_sign": {"agree": 1, "disagree": 0, "too_close_to_tell": 2}, "on_each_pair's_order": {"agree": 0, "disagree": 0, "too_close_to_tell": 3}, "mean_difference": 0.02, "mean_absolute_difference_as_percent_of_the_mean_size": 73.7, "mean_absolute_difference_in_changes_between_members_as_percent_of_their_mean_size": null}, "RPBE against rev-vdW-DF2": {"on_each_member's_sign": {"agree": 1, "disagree": 1, "too_close_to_tell": 1}, "on_each_pair's_order": {"agree": 0, "disagree": 1, "too_close_to_tell": 2}, "mean_difference": 0.133, "mean_absolute_difference_as_percent_of_the_mean_size": 210.5, "mean_absolute_difference_in_changes_between_members_as_percent_of_their_mean_size": null}}}, {"quantity": "the barrier, as the rise from the reactants to the highest of them, the top and the products, in eV", "methods_and_checks": ["Plane-wave PAW DFT. rev-vdW-DF2 made the structures and vibrations, from starts that learned potentials proposed, and r²SCAN+rVV10, optB88-vdW and RPBE are single points on those structures. optB88-vdW is close kin to rev-vdW-DF2, so their agreement shows little, and RPBE has no dispersion, so it binds large fragments too weakly. A star marks what is adsorbed. Each fragment is alone in its cell on a clean face, where a film that grows is crowded and rough. Energies are electronic, with no zero-point energy unless they say so. Against 15 barriers of small molecules on Ru, Rh, Ir and NiAl, derived from measurements (three are those of functionals that match molecular beams, one of them RPBE), the mean absolute error was 0.41 eV (46% of the mean size) in rev-vdW-DF2, 0.50 (55%) in r²SCAN+rVV10, 0.35 (39%) in optB88-vdW and 0.16 (18%) in RPBE. On average rev-vdW-DF2 put the 7 from the gas 0.56 eV (77%) too low, the 5 splittings on the surface 0.29 eV (31%) too low and the 3 recombinations 0.28 eV (22%) too high. In rev-vdW-DF2, 29 differences between them of over 0.2 eV (0.87 on average) were 58% off, and 86% had the right sign. So rev-vdW-DF2 missed our pass mark (0.2 eV and 25%, with differences under 50% off and 85% right in sign). RPBE met it. Trends between faces are barely tested. No measured case had a halogen, a precursor or a large ligand, or was on Mo or a silicide. In all 26 whole reactions that were checked against tabulated enthalpies (of metal halides, carbonyls and RuO₄), all four methods put the way from the gaseous precursor to the film too far uphill, by a mean 1.6 to 1.9 eV a molecule (47% to 57% of the mean size). Their spread doesn't show this error, and how it's shared among the steps is unknown."], "members": [{"member": "Ru(0001)", "rev-vdW-DF2": 0.53, "r²SCAN+rVV10": 0.59, "optB88-vdW": 0.51, "RPBE": 0.56}, {"member": "Ru(10-11)", "rev-vdW-DF2": 0.36, "r²SCAN+rVV10": 0.33, "optB88-vdW": 0.44, "RPBE": 0.7}, {"member": "Ru(10-15)", "note": "In DFT a rough band between a minimum of the reactants and one of the products showed no saddle above both, so the top is the highest minimum on it.", "r²SCAN+rVV10": 0.27, "optB88-vdW": 0.16, "RPBE": 0.24}]}]}